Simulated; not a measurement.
{"material": "amorphous Ca₀.₉Ti₀.₁O₁.₁ on 4H-SiC", "family": "amorphous insulators on GaN and silicon carbide", "design": {"channel": "4H-SiC", "host": "Ca", "guest": "Ti", "share": 0.1, "nitrogen": 0}, "what": "one cell of amorphous Ca₀.₉Ti₀.₁O₁.₁", "formula": "Ca48Ti5O58", "method": "Quenched from the melt with the learned potential PET-MAD, which also gave the vibrations, and relaxed with its cell in r²SCAN (our DFT code). The gap with vibrations is from one snapshot, so its difference from the gap at rest is noisy. A gap is at Γ. It passes over one filled level for every 20 anions, and up to as many empty ones that are spread over fewer than ten atoms. Our DFT code is version 0.2.0, and VASP is version 6.6.1, in our patched build r10. PET-MAD gives forces in two ways, as the gradient of its energy and by a quicker direct prediction, which needn't agree with it. This cell was quenched with the gradient, and the glasses in the method's own check against measurements with the direct forces. The optical permittivity is from r²SCAN in VASP.", "check_against_measurements": {"summary": "Barriers for holes were compared with 18 photoemission values from three groups, mostly of simple oxides on GaN. A change of insulator within one group's values was 0.63 eV off, against 1.03 eV for predicting no change, but among the metal oxides alone it was hardly better than predicting no change. Barriers for electrons failed the same check (1.6 eV off, no better than no change), and oxynitrides, the interface's own dipole and the other properties are unchecked.", "properties": {"barrier for holes": {"bar": "missed, with an error in a change of 0.63 eV, where 0.5 was allowed and predicting no change gives 1.03", "least_change_taken_as_resolved": "0.65 eV"}}, "failed": {"barrier for electrons": "an error in a change of 1.63 eV, against a bar of 0.50 and 1.60 for predicting no change"}}, "known_limit": "Against 12 measured cases on GaN and SiC, ten of this method's conduction edges were within about 0.8 eV, as often high as low. MgO's was about 3 eV too low, and that of an oxide of Al and Ti 1.5 eV too high. So a change in the barrier for electrons between insulators was no better than predicting none.", "caveats": ["By our own rule, a cell is partly crystallised if its cations' strongest Bragg peak is over half a perfect crystal's. Glassy ones have 0.15 to 0.4 of it, and some lie between.", "The hybrid's gaps of these glasses can miss those of real films by about 2 eV either way. Silica's is 9.9 eV against a measured 8.9 (Afanas'ev and Stesmans, 2000), and MgO's barriers on GaN are 2.3 eV for holes and 0.1 for electrons, against a measured 1.2 and 2.8 (Supardan and colleagues, 2019)."], "quench_ps": 13.8, "partly_crystallised": false, "density_g_cm3": 2.999, "optical_permittivity_zz": 3.34, "gap_ev": {"r2scan": 3.644, "hse06": 4.581, "dielectric_dependent_pbe0": 5.734, "dielectric_dependent_pbe0_with_vibrations": 5.528}, "cations": {"Ca": {"anions_around": 5.479, "median_bond_angstrom": 2.358}, "Ti": {"anions_around": 4.0, "median_bond_angstrom": 1.832}}, "largest_force_left_ev_angstrom": 0.028, "structure_from_learned_potential": {"lattice_angstrom": [[12.002, 0.0, 0.0], [0.0, 12.002, 0.0], [0.0, 0.0, 12.002]], "sites_fractional": [["O", 0.4787, 0.7889, 0.7148], ["Ca", 0.0315, 0.3504, 0.4465], ["O", 0.407, 0.8258, 0.3212], ["O", 0.7053, 0.2643, 0.9027], ["Ca", 0.5215, 0.668, 0.865], ["O", 0.6371, 0.9273, 0.4295], ["Ca", 0.9874, 0.4206, 0.7077], ["O", 0.3873, 0.5175, 0.5008], ["O", 0.1024, 0.9522, 0.9836], ["Ca", 0.1745, 0.4276, 0.2113], ["O", 0.5796, 0.364, 0.3885], ["Ca", 0.3018, 0.9138, 0.9806], ["O", 0.3374, 0.3293, 0.1745], ["Ca", 0.718, 0.4261, 0.9962], ["O", 0.9422, 0.1141, 0.0567], ["O", 0.2398, 0.9815, 0.4112], ["O", 0.5923, 0.3469, 0.6662], ["Ca", 0.4456, 0.4668, 0.0996], ["Ca", 0.9256, 0.7662, 0.2762], ["O", 0.8384, 0.4399, 0.3694], ["Ca", 0.4877, 0.2194, 0.5548], ["Ca", 0.7182, 0.4884, 0.747], ["Ca", 0.4391, 0.4011, 0.7721], ["Ca", 0.1165, 0.6405, 0.4181], ["Ca", 0.0307, 0.9726, 0.4064], ["Ti", 0.5879, 0.9481, 0.026], ["O", 0.5574, 0.5743, 0.7038], ["O", 0.9621, 0.7453, 0.4634], ["Ca", 0.2441, 0.9195, 0.6413], ["Ca", 0.2533, 0.2924, 0.009], ["O", 0.1253, 0.0613, 0.6395], ["O", 0.2141, 0.345, 0.3903], ["Ca", 0.2394, 0.4246, 0.5808], ["O", 0.1556, 0.4605, 0.0277], ["O", 0.0934, 0.298, 0.6152], ["Ca", 0.5998, 0.7452, 0.3461], ["O", 0.4289, 0.1669, 0.3728], ["Ca", 0.8584, 0.6844, 0.8558], ["O", 0.246, 0.737, 0.0025], ["Ca", 0.6621, 0.4808, 0.2692], ["O", 0.6701, 0.132, 0.5658], ["Ca", 0.9146, 0.8294, 0.6304], ["Ca", 0.144, 0.6737, 0.1432], ["O", 0.3989, 0.0475, 0.597], ["O", 0.1961, 0.1364, 0.1192], ["Ti", 0.0898, 0.0971, 0.024], ["O", 0.8453, 0.3404, 0.61], ["Ca", 0.6434, 0.7288, 0.6317], ["Ca", 0.9166, 0.9074, 0.0564], ["O", 0.2639, 0.5565, 0.7175], ["O", 0.9072, 0.8664, 0.8513], ["O", 0.0314, 0.1603, 0.4108], ["O", 0.5829, 0.0263, 0.8958], ["Ca", 0.2175, 0.1717, 0.5245], ["Ca", 0.5515, 0.205, 0.9805], ["O", 0.3398, 0.2846, 0.643], ["Ti", 0.7228, 0.9933, 0.5393], ["O", 0.8798, 0.1139, 0.7714], ["O", 0.5582, 0.6174, 0.1896], ["O", 0.7467, 0.7844, 0.2465], ["O", 0.027, 0.5685, 0.2657], ["O", 0.71, 0.9079, 0.665], ["Ca", 0.4501, 0.9953, 0.4271], ["Ca", 0.9268, 0.1603, 0.2479], ["Ca", 0.5721, 0.2182, 0.2556], ["O", 0.1126, 0.1812, 0.9008], ["Ca", 0.2466, 0.5696, 0.9031], ["Ca", 0.7642, 0.978, 0.8341], ["Ca", 0.0431, 0.0031, 0.7947], ["O", 0.148, 0.7915, 0.2927], ["O", 0.6668, 0.6261, 0.4679], ["O", 0.5775, 0.0546, 0.1332], ["Ti", 0.9157, 0.4663, 0.243], ["O", 0.2949, 0.573, 0.2231], ["O", 0.9263, 0.9572, 0.2482], ["Ca", 0.4791, 0.9658, 0.7445], ["Ca", 0.7433, 0.2832, 0.4536], ["Ca", 0.2723, 0.1883, 0.28], ["Ca", 0.383, 0.4266, 0.3461], ["O", 0.596, 0.3569, 0.1231], ["O", 0.9919, 0.3431, 0.2124], ["O", 0.8735, 0.9892, 0.5228], ["Ca", 0.0822, 0.7797, 0.9021], ["O", 0.4822, 0.8377, 0.0256], ["O", 0.0908, 0.8301, 0.7137], ["O", 0.9683, 0.7205, 0.059], ["O", 0.6982, 0.6049, 0.9179], ["O", 0.0479, 0.5235, 0.5471], ["O", 0.8801, 0.4204, 0.8733], ["Ca", 0.384, 0.6573, 0.6204], ["Ca", 0.711, 0.6935, 0.0924], ["Ca", 0.734, 0.9767, 0.2615], ["Ca", 0.2755, 0.163, 0.7718], ["O", 0.818, 0.6522, 0.6779], ["O", 0.7497, 0.1629, 0.3089], ["O", 0.3028, 0.9801, 0.8158], ["O", 0.8167, 0.5124, 0.1375], ["O", 0.7269, 0.8883, 0.0225], ["O", 0.4246, 0.5235, 0.9287], ["Ca", 0.8565, 0.5879, 0.504], ["Ca", 0.8936, 0.2346, 0.9136], ["O", 0.3914, 0.2567, 0.8944], ["Ti", 0.2645, 0.8366, 0.3778], ["Ca", 0.1114, 0.653, 0.6715], ["Ca", 0.9853, 0.5181, 0.9914], ["Ca", 0.9656, 0.1582, 0.6015], ["Ca", 0.563, 0.4828, 0.5362], ["Ca", 0.7254, 0.2329, 0.7188], ["Ca", 0.4012, 0.7156, 0.1574], ["O", 0.248, 0.7598, 0.5102], ["O", 0.0422, 0.6073, 0.8377]]}, "structure_after_r2scan": {"lattice_angstrom": [[11.68, 0.289, -0.171], [0.289, 12.094, -0.218], [-0.171, -0.218, 12.13]], "sites_fractional": [["O", 0.4112, 0.8106, 0.753], ["Ca", 0.0277, 0.3427, 0.4497], ["O", 0.4097, 0.8124, 0.3099], ["O", 0.7081, 0.2316, 0.9032], ["Ca", 0.5249, 0.6826, 0.8712], ["O", 0.6297, 0.9307, 0.4347], ["Ca", 0.9954, 0.399, 0.7059], ["O", 0.3888, 0.5106, 0.5189], ["O", 0.1278, 0.9468, 0.9801], ["Ca", 0.1718, 0.4385, 0.2153], ["O", 0.5745, 0.3709, 0.3841], ["Ca", 0.3108, 0.8759, 0.9068], ["O", 0.3349, 0.3293, 0.1874], ["Ca", 0.7024, 0.416, 0.9783], ["O", 0.9409, 0.0995, 0.0549], ["O", 0.246, 0.9553, 0.4209], ["O", 0.613, 0.3886, 0.6864], ["Ca", 0.4329, 0.4512, 0.0868], ["Ca", 0.9316, 0.7688, 0.2886], ["O", 0.8348, 0.4482, 0.3639], ["Ca", 0.4865, 0.2171, 0.5427], ["Ca", 0.7309, 0.5271, 0.748], ["Ca", 0.4435, 0.4081, 0.778], ["Ca", 0.1268, 0.619, 0.4242], ["Ca", 0.0442, 0.9672, 0.4114], ["Ti", 0.5876, 0.9376, 0.0223], ["O", 0.5648, 0.6216, 0.6948], ["O", 0.9758, 0.7407, 0.4747], ["Ca", 0.2515, 0.8925, 0.6363], ["Ca", 0.2363, 0.2868, 0.0311], ["O", 0.0863, 0.9993, 0.6021], ["O", 0.2061, 0.382, 0.3934], ["Ca", 0.246, 0.4108, 0.5831], ["O", 0.1417, 0.4629, 0.0319], ["O", 0.1168, 0.2629, 0.6422], ["Ca", 0.6025, 0.7432, 0.333], ["O", 0.4207, 0.1666, 0.3701], ["Ca", 0.8391, 0.7309, 0.859], ["O", 0.2445, 0.7231, 0.0012], ["Ca", 0.6592, 0.4665, 0.2532], ["O", 0.6748, 0.1546, 0.5649], ["Ca", 0.9448, 0.8525, 0.6313], ["Ca", 0.1376, 0.6702, 0.1396], ["O", 0.4115, 0.0429, 0.5755], ["O", 0.1758, 0.1436, 0.1433], ["Ti", 0.0952, 0.0855, 0.032], ["O", 0.8713, 0.3238, 0.584], ["Ca", 0.6514, 0.7527, 0.614], ["Ca", 0.9065, 0.9105, 0.0664], ["O", 0.2608, 0.5367, 0.7265], ["O", 0.9177, 0.8916, 0.8427], ["O", 0.0625, 0.1558, 0.4082], ["O", 0.5631, 0.0224, 0.9029], ["Ca", 0.223, 0.1234, 0.5478], ["Ca", 0.5495, 0.198, 0.9844], ["O", 0.3611, 0.2811, 0.6587], ["Ti", 0.7064, 0.0057, 0.5472], ["O", 0.8941, 0.1237, 0.7639], ["O", 0.5689, 0.6142, 0.1833], ["O", 0.7492, 0.794, 0.2408], ["O", 0.018, 0.5723, 0.2653], ["O", 0.6799, 0.9367, 0.6763], ["Ca", 0.441, 0.99, 0.4033], ["Ca", 0.9389, 0.1533, 0.2449], ["Ca", 0.5571, 0.2186, 0.2518], ["O", 0.1099, 0.1807, 0.9194], ["Ca", 0.2427, 0.5576, 0.9076], ["Ca", 0.7643, 0.0115, 0.8374], ["Ca", 0.0697, 0.0085, 0.7936], ["O", 0.1401, 0.7799, 0.2971], ["O", 0.6701, 0.6371, 0.4661], ["O", 0.5883, 0.0402, 0.1372], ["Ti", 0.9159, 0.4623, 0.2417], ["O", 0.2966, 0.5766, 0.2213], ["O", 0.9293, 0.9579, 0.2528], ["Ca", 0.4725, 0.9838, 0.736], ["Ca", 0.744, 0.2874, 0.4445], ["Ca", 0.2479, 0.2094, 0.3018], ["Ca", 0.3833, 0.4457, 0.3492], ["O", 0.5925, 0.3466, 0.1133], ["O", 0.0025, 0.3374, 0.2319], ["O", 0.8556, 0.9872, 0.5163], ["Ca", 0.0749, 0.7778, 0.9108], ["O", 0.483, 0.829, 0.0152], ["O", 0.1273, 0.8124, 0.7393], ["O", 0.9518, 0.7224, 0.0552], ["O", 0.7116, 0.6065, 0.9171], ["O", 0.0472, 0.508, 0.5555], ["O", 0.8661, 0.4012, 0.851], ["Ca", 0.3753, 0.6519, 0.6422], ["Ca", 0.7279, 0.6838, 0.0933], ["Ca", 0.7356, 0.9829, 0.2808], ["Ca", 0.2611, 0.2063, 0.7867], ["O", 0.8232, 0.6819, 0.6754], ["O", 0.7538, 0.1704, 0.3031], ["O", 0.2779, 0.022, 0.7846], ["O", 0.8167, 0.4906, 0.1243], ["O", 0.7278, 0.8699, 0.9926], ["O", 0.4394, 0.5367, 0.9288], ["Ca", 0.863, 0.5983, 0.5044], ["Ca", 0.9044, 0.2281, 0.9179], ["O", 0.3824, 0.2909, 0.9192], ["Ti", 0.2695, 0.813, 0.375], ["Ca", 0.0975, 0.6392, 0.6838], ["Ca", 0.9605, 0.5216, 0.9774], ["Ca", 0.9586, 0.1459, 0.5929], ["Ca", 0.5731, 0.4966, 0.5385], ["Ca", 0.7443, 0.2598, 0.7196], ["Ca", 0.4022, 0.7113, 0.139], ["O", 0.2615, 0.7391, 0.5041], ["O", 0.0255, 0.6076, 0.8409]]}, "run_times": ["r²SCAN and HSE06 on the channel's crystal in our DFT code (8 atoms): 8 s on 16 vCPUs (Intel Xeon).", "melt and quench of the insulator on the channel with PET-MAD, 10 runs (283 atoms): 867 to 1,650 s each on 16 vCPUs (AMD EPYC, Intel Xeon).", "r²SCAN relaxation of the stack in our DFT code, 10 runs (379 atoms): 303 to 1,277 s each on 16 vCPUs (AMD EPYC, Intel Xeon).", "melt, quench and vibrations of the glass with PET-MAD, on its energy's gradient, 6 runs (111 atoms): 3,453 to 3,597 s each on 4 vCPUs (AMD EPYC).", "r²SCAN relaxation of the glass in our DFT code, 6 runs (111 atoms): 233 to 575 s each on 16 vCPUs (AMD EPYC, Intel Xeon).", "levels of the glass in our DFT code, once with HSE06 and twice with dielectric-dependent PBE0, 6 runs (111 atoms): 290 to 539 s each on 16 vCPUs (AMD EPYC, Intel Xeon)."]}